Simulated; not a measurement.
{"formula": "Mn2Pd6Cu", "space_group": "Fmmm", "property": "Bader charges", "method": {"name": "r²SCAN, with Bader's analysis of the density", "program": "our DFT code", "known_error": "In our tests on over 100 crystals, our DFT code's and VASP's mean charges of an element differed by 0.01 e in the median, and by about 0.3 e at most, in perchlorates, where our DFT code's match a calculation with all the electrons."}, "notes": ["A Bader charge is not an oxidation state: in a salt it's usually smaller, and in an alloy it also counts how the atoms share the space.", "Our own script averages the atoms' charges, and gives any maximum of the density on a bond between two like atoms of a non-metal or metalloid to those atoms.", "Electrons between the atoms, as in an electride, count as an atom's unless the density has a maximum there.", "The remaining notes are on the crystal's structure and ground state.", "r²SCAN can give a metal moments that are too large, or that the real one lacks, and can choose the wrong order."], "values": {"mean_charges_e": {"Mn": 0.9, "Pd": -0.32, "Cu": 0.14}, "mean_basin_volumes_Å3": {"Mn": 10.6, "Pd": 16.2, "Cu": 11.5}}, "structure": {"cell": {"a": 3.991, "b": 10.982, "c": 11.864}, "sites": [["Mn", "8i", 0, 0, 0.3369], ["Pd", "8h", 0, 0.3405, 0], ["Pd", "16m", 0, 0.1593, 0.1664], ["Cu", "4a", 0, 0, 0]], "relaxed_in": "r²SCAN", "starting_structure": "a calculated one from the Alexandria database"}, "ground_state": {"method": "r²SCAN", "program": "our DFT code", "energy_above_hull_meV_per_atom": 12, "magnetic_order": "antiferromagnetic"}, "notes_on_the_results": {"notes": ["The remaining notes are on the crystal's structure and ground state.", "Another structure of this formula, one from Alexandria in space group P4_2/mnm, lies 9 meV per atom below the crystal."]}, "run_times": {"this_property": ["Our DFT code, r²SCAN single point with Bader charges (9 atoms, 648 k-points, spin-polarised): 79 s on 16 vCPUs (Intel Xeon)."]}}